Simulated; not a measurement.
{"formula": "Ra2CeO4", "space_group": "Pbam", "property": "spin–orbit splittings at the band edges", "method": {"name": "r²SCAN with spin–orbit coupling", "program": "dft", "known_error": "In our tests on 11 semiconductors with no atom heavier than tellurium, r²SCAN's split-off energies were typically 5% under the measured ones (in Carrier and Wei, arXiv:cond-mat/0403409), while its gaps are usually too narrow, and its spin splittings have had only one test against measurement (Sakano et al., arXiv:1205.3005)."}, "notes": ["The bands, and so the gap, were made self-consistent with spin–orbit coupling, with no atom moved.", "The crystal has an inversion, which with time reversal keeps every level twofold, so no band's spins are split.", "Coordinates of k are in the reciprocal axes of the conventional cell.", "The remaining notes are on the crystal's structure and ground state.", "Nearly all the compounds of Ra from which the hull is built are copies of like elements' compounds, so a missing competing phase is likelier than usual.", "The gap in r²SCAN is typically 20 to 30% too narrow, by our tests.", "With spin–orbit coupling a gap in r²SCAN is usually too narrow, so it needn't be nearer the real one than the gap without."], "structure": {"cell": {"a": 6.659, "b": 11.092, "c": 3.739}, "sites": [["Ra", "4g", 0.0599, 0.3227, 0], ["Ce", "2b", 0, 0, 0.5], ["O", "4g", 0.2038, 0.046, 0], ["O", "4h", 0.1327, 0.8195, 0.5]], "relaxed_in": "r²SCAN", "starting_structure": "a guess, made by putting other elements into another crystal's structure, with its cell estimated from like compounds, by learned potentials and a fit to DFT's volumes"}, "values": {"r²SCAN_gap_without_the_coupling_eV": 2.49, "r²SCAN_gap_with_the_coupling_eV": 2.33, "valence_top_at": "zone-boundary point k = (0, 0, 0.5)", "conduction_bottom_at": "near k = (0.46, 0, 0)", "valence_spin_splitting_meV": 0, "valence_spin_splitting_coefficient_α_eV_Å": 0, "conduction_spin_splitting_meV": 0, "conduction_spin_splitting_coefficient_α_eV_Å": 0}, "ground_state": {"method": "r²SCAN", "program": "dft", "energy_above_hull_meV_per_atom": 23, "magnetic_order": "none"}, "notes_on_the_results": {"notes": ["Without the coupling, neither edge is a threefold level that lies clear of the other bands, so no split-off energy is given."]}, "run_times": {"this_property": ["r²SCAN+SOC single point with band energies (14 atoms, 36 k-points, with a search for the band edges over many further k-points): 7.8 min on 16 vCPUs (Intel Xeon)."]}}